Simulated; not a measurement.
{"formula": "Ta2Ru3Ge2", "space_group": "R3m", "property": "Mössbauer parameters", "of": {"nucleus": "99Ru"}, "method": {"name": "r²SCAN", "program": "dft", "known_error": "In our tests its isomer shifts missed 11 measured ones by 0.06 mm/s on average, of a range of 1.9."}, "notes": ["The parameters are for atoms at rest. Velocities are for the γ ray of 89.4 keV. The coupling is eQVzz, for the excited level's tabulated quadrupole moment Q of +231 mb (Stone, IAEA, INDC(NDS)-0833, 2021). A site's number counts its element's sites in the structure's order.", "The isomer shift is against Ru metal, from the density at the nucleus by a straight line that is fitted to the measured shifts of 11 sites. Four of those are complex ions, which we calculated in salts of our own choice. We haven't compared this nucleus's calculated couplings with measured ones.", "Spin–orbit coupling is left out, which can move the gradients at and beside Ta. In our tests it moved some heavy elements' by next to nothing, and Bi's in Bi₂Se₃ by over half.", "The remaining notes are on the crystal's structure and ground state.", "In an intermetallic compound, boride, carbide or silicide of a transition metal, the gap in r²SCAN can be too wide as well as too narrow."], "structure": {"cell": {"a": 4.285, "c": 20.887}, "sites": [["Ta", "3a", 0, 0, 0], ["Ta", "3a", 0, 0, 0.4908], ["Ru", "3a", 0, 0, 0.1226], ["Ru", "3a", 0, 0, 0.619], ["Ru", "3a", 0, 0, 0.8719], ["Ge", "3a", 0, 0, 0.2535], ["Ge", "3a", 0, 0, 0.7413]], "relaxed_in": "r²SCAN", "starting_structure": "a calculated one from the Open Quantum Materials Database"}, "values": {"sites": {"Ru1": {"isomer_shift_mm_per_s": -0.2, "quadrupole_coupling_mm_per_s": 0.27, "Vzz_1e21_V_per_m2": 3.5, "asymmetry": 0, "Vzz_axis": "along c (along its bonds to Ge and Ta)"}, "Ru2": {"isomer_shift_mm_per_s": -0.23, "quadrupole_coupling_mm_per_s": -0.11, "Vzz_1e21_V_per_m2": -1.43, "asymmetry": 0, "Vzz_axis": "along c (along its bonds to Ge and Ta)"}, "Ru3": {"isomer_shift_mm_per_s": -0.48, "quadrupole_coupling_mm_per_s": -0.09, "Vzz_1e21_V_per_m2": -1.16, "asymmetry": 0, "Vzz_axis": "along c (along its bonds to Ge and Ta)"}}, "mean_isomer_shift_mm_per_s": -0.31}, "ground_state": {"method": "r²SCAN", "program": "dft", "energy_above_hull_meV_per_atom": 0, "magnetic_order": "none"}, "notes_on_the_results": {"notes": ["By Löwdin's projections, Ru1's d orbitals hold 7.45 electrons, and dxy + dx²−y² − (dxz + dyz)/2 − dz² is +0.07, with z along the axis of Vzz; Ru2's d orbitals hold 7.45 electrons, and dxy + dx²−y² − (dxz + dyz)/2 − dz² is −0.01, with z along the axis of Vzz; Ru3's d orbitals hold 7.45 electrons, and dxy + dx²−y² − (dxz + dyz)/2 − dz² is −0.04, with z along the axis of Vzz. These counts move charge from anions to cations, so they compare only between sites with like neighbours, and to about 0.03 electron. A positive imbalance makes Vzz more positive, but uneven p orbitals, which aren't counted, often outweigh it."]}, "run_times": {"this_property": ["r²SCAN single point with electric field gradients (7 atoms, 392 k-points): 14 s on 4 vCPUs (AMD EPYC).", "r²SCAN single point (7 atoms, 392 k-points): 16 s on 4 vCPUs (AMD EPYC).", "Together these used 2.0 vCPU-minutes."]}}